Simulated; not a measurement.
{"formula": "CeNi(BO3)2", "space_group": "R-3", "property": "altermagnetism and spin splitting", "method": {"name": "r²SCAN+U (U = 1 eV on Ce and 2.4 eV on Ni)", "program": "dft", "known_error": "Its classing of a given order agreed with a second analysis for all 137 antiferromagnets in our tests, so it is as sure as the calculated order and structure."}, "notes": ["The remaining notes are on the crystal's structure and ground state.", "In our tests on oxides of divalent Mn or Ni, the gap in r²SCAN with a U was mostly too narrow, by up to 1.8 eV.", "r²SCAN+U can choose the wrong magnetic order, or give one to a crystal that really has none."], "values": {"is_altermagnet": false, "largest_spin_moment_within_a_sphere_μB": 1.72}, "structure": {"cell": {"a": 4.828, "c": 15.783}, "sites": [["Ce", "3a", 0, 0, 0], ["Ni", "3b", 0, 0, 0.5], ["B", "6c", 0, 0, 0.2421], ["O", "18f", 0.0213, 0.2949, 0.2451]], "relaxed_in": "r²SCAN+U (U = 1 eV on Ce and 2.4 eV on Ni)", "starting_structure": "a calculated one from the Alexandria database"}, "ground_state": {"method": "r²SCAN+U", "program": "dft", "energy_above_hull_meV_per_atom": 28, "magnetic_order": "antiferromagnetic"}, "notes_on_the_results": {"notes": ["In the calculated order, spins are opposed in 2/3 of the Ni–Ni pairs at 4.83 Å and in 2/3 at 5.95 Å. The real crystal's pattern can be another.", "It isn't an altermagnet, since a translation takes one spin's atoms to the other's, which makes the two spins' bands the same at every k-point. None of the orders that were searched is one."]}}